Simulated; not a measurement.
{"formula": "Ba2Sr6MnTi7O24", "space_group": "Cmm2", "property": "Bader charges", "method": {"name": "r²SCAN+U (U = 1.7 eV on Mn and 1.4 eV on Ti), with Bader's analysis of the density", "program": "our DFT code", "known_error": "In our tests on over 100 crystals, our DFT code's and VASP's mean charges of an element differed by 0.01 e in the median, and by about 0.3 e at most, in perchlorates, where our DFT code's match a calculation with all the electrons."}, "notes": ["Sites are numbered by element in the order of the structure's list, and are given only where an element's atoms differ by 0.05 e or more.", "A Bader charge is not an oxidation state: in a salt it's usually smaller, and in an alloy it also counts how the atoms share the space.", "Our own script averages the atoms' charges, and gives any maximum of the density on a bond between two like atoms of a non-metal or metalloid to those atoms.", "The remaining notes are on the crystal's structure and ground state.", "In our tests on oxides, the gap in r²SCAN with a U missed measured ones by 0.5 eV on average, and was about as often too wide as too narrow.", "r²SCAN+U can choose the wrong magnetic order, or give one to a crystal that really has none."], "structure": {"cell": {"a": 11.084, "b": 11.087, "c": 7.844}, "sites": [["Ba", "4d", 0.2485, 0, -0.0021], ["Sr", "4d", 0.2488, 0, 0.4942], ["Sr", "4e", 0, 0.2475, -0.0024], ["Sr", "4e", 0, 0.249, 0.4945], ["Mn", "2a", 0, 0, 0.2481], ["Ti", "2a", 0, 0, 0.74], ["Ti", "2b", 0, 0.5, 0.2467], ["Ti", "2b", 0, 0.5, 0.7422], ["Ti", "4c", 0.25, 0.25, 0.2477], ["Ti", "4c", 0.25, 0.25, 0.7426], ["O", "2a", 0, 0, 0.0044], ["O", "2a", 0, 0, 0.4949], ["O", "2b", 0, 0.5, 0.4988], ["O", "2b", 0, 0.5, 1.0003], ["O", "4c", 0.25, 0.25, 0.4982], ["O", "4c", 0.25, 0.25, 1], ["O", "8f", 0.1218, 0.1241, 0.2532], ["O", "8f", 0.1237, 0.1257, 0.7441], ["O", "8f", 0.1244, 0.3738, 0.2534], ["O", "8f", 0.1242, 0.3738, 0.7448]], "relaxed_in": "r²SCAN+U (U = 1.7 eV on Mn and 1.4 eV on Ti)", "starting_structure": "a calculated one from the Materials Project"}, "values": {"mean_charges_e": {"Ba": 1.56, "Sr": 1.63, "Mn": 2.02, "Ti": 2.37, "O": -1.31}, "charges_of_unlike_sites_e": {"O1": -1.28, "O2": -1.27, "O3": -1.32, "O4": -1.33, "O5": -1.32, "O6": -1.33, "O7": -1.28, "O8": -1.33, "O9": -1.33, "O10": -1.33}, "mean_basin_volumes_Å3": {"Ba": 19.7, "Sr": 15.5, "Mn": 6.7, "Ti": 6.7, "O": 12.3}}, "ground_state": {"method": "r²SCAN+U", "program": "our DFT code", "energy_above_hull_meV_per_atom": 14, "magnetic_order": "antiferromagnetic"}, "run_times": {"this_property": ["Our DFT code, r²SCAN+U single point with Bader charges (80 atoms, 48 k-points, spin-polarised): 5.8 min on 16 vCPUs (AMD EPYC)."]}}